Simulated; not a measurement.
{"formula": "Ca3Pt2Al2", "space_group": "Pbcm", "property": "electric field gradients and quadrupole couplings", "method": {"name": "r²SCAN", "program": "dft", "known_error": "These runs use's own PAW data, which differ from the ground state's."}, "notes": ["The gradients are for atoms at rest. Vzz is the tensor's principal value of largest size. A coupling is the size of eQVzz/h, for the isotope's tabulated quadrupole moment Q (Stone, IAEA, INDC(NDS)-0833, 2021). A site's number counts its element's sites in the structure's order.", "Spin–orbit coupling is left out, which can move the gradients at and beside Pt. In our tests it moved some heavy elements' by next to nothing, and Bi's in Bi₂Se₃ by over half.", "We haven't compared a gradient at Pt with measurement, so the known error doesn't cover it."], "caution": "Some of these results are doubtful; see the notes after them.", "structure": {"cell": {"a": 5.899, "b": 7.9, "c": 13.789}, "sites": [["Ca", "4d", 0.129, 0.2361, 0.25], ["Ca", "8e", 0.3579, 0.6063, 0.5973], ["Pt", "8e", 0.1401, 0.5282, 0.0929], ["Al", "4c", 0.1018, 0.25, 0], ["Al", "4d", 0.3453, 0.584, 0.25]], "relaxed_in": "r²SCAN", "starting_structure": "a calculated one from the Alexandria database"}, "values": {"sites": {"Ca1": {"Vzz_1e21_V_per_m2": 2.39, "asymmetry": 0.39, "isotope": "43Ca", "quadrupole_coupling_size_MHz": 2.36, "highest_NQR_line_MHz": 0.497}, "Ca2": {"Vzz_1e21_V_per_m2": -3.21, "asymmetry": 0.89, "isotope": "43Ca", "quadrupole_coupling_size_MHz": 3.16, "highest_NQR_line_MHz": 0.62}, "Pt": {"Vzz_1e21_V_per_m2": 30.1, "asymmetry": 0.65, "Vzz_axis": "at 88° to its shortest bond (to Al)"}, "Al1": {"Vzz_1e21_V_per_m2": -2.45, "asymmetry": 0.37, "isotope": "27Al", "quadrupole_coupling_size_MHz": 8.68, "highest_NQR_line_MHz": 2.54}, "Al2": {"Vzz_1e21_V_per_m2": 3.61, "asymmetry": 0.53, "isotope": "27Al", "quadrupole_coupling_size_MHz": 12.8, "highest_NQR_line_MHz": 3.66}}}, "ground_state": {"method": "r²SCAN", "program": "dft", "energy_above_hull_meV_per_atom": 1, "magnetic_order": "none"}, "notes_on_the_results": {"notes": ["By Löwdin's projections in the DFT code, Pt's d orbitals hold 9.12 electrons, and dxy + dx²−y² − (dxz + dyz)/2 − dz² is −0.13, with z along the axis of Vzz. These counts move charge from anions to cations, so they compare only between sites with like neighbours, and to about 0.03 electron. A positive imbalance makes Vzz more positive, but uneven p orbitals, which aren't counted, often outweigh it.", "The gradient at Pt is what is left of large parts that cancel.", "At Ca1, Ca2, Al1 and Al2, a coarser mesh of k-points may change the gradient by up to a quarter, or by 0.04 × 10²¹ V/m² where it is small.", "Where the asymmetry is near 1, Vzz's sign and axis say little."]}, "run_times": {"this_property": ["r²SCAN single point with electric field gradients (28 atoms, 168 k-points): 4.3 min on 4 vCPUs (Intel Xeon).", "r²SCAN single point with electric field gradients on a coarser k-mesh as a check (28 atoms, 80 k-points): 2.2 min on 4 vCPUs (Intel Xeon).", "r²SCAN single point (28 atoms, 140 k-points): 45 s on 16 vCPUs (Intel Xeon).", "Together these used 38 vCPU-minutes."]}}